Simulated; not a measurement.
{"formula": "Ru3Si", "space_group": "P4/mmm", "property": "surface energy and work function", "of": {"face": "(1 0 2)", "termination": "Ru, with RuSi at 0.13 Å beneath it as cut"}, "method": {"name": "r²SCAN on a slab", "program": "dft", "known_error": "In our r²SCAN tests, work functions were 0.2 eV too low on average and up to 0.7 (37 faces of 16 crystals), and five elements' mean surface energies within 21% of measurement; compounds' are untested."}, "notes": ["The surface stress is rough: in our test on one face of a metal, it went from 0.8 to 1.9 N/m with the mesh and the thickness.", "The cut breaks 32.9 Ru–Ru (2.71 to 2.90 Å) and 16.5 Ru–Si (2.46 Å) bonds per nm², for the two new faces together.", "The slab is bare and stoichiometric. A learned potential (PET-OMat) chose its cut and starting positions, from which r²SCAN relaxed it. A reconstruction may have been missed, and no other thickness was tried."], "values": {"surface_energy_J_per_m2": 2.23, "work_function_eV": 5.12, "tensile_surface_stress_averaged_over_directions_N_per_m": 3.7, "outer_atoms_move_out_from_slab_middle_A": {"Ru": -0.12}}, "structure": {"cell": {"a": 2.808, "c": 6.59}, "sites": [["Ru", "1a", 0, 0, 0], ["Ru", "2h", 0.5, 0.5, 0.28], ["Si", "1b", 0, 0, 0.5]], "relaxed_in": "r²SCAN", "starting_structure": "a calculated one from the Alexandria database", "slab": {"atoms": 28, "thickness_A": 15.0, "surface_cell": {"a": 2.81, "b": 8.66, "gamma": 90.0}}}, "ground_state": {"method": "r²SCAN", "program": "dft", "energy_above_hull_meV_per_atom": 76, "magnetic_order": "none"}, "run_times": {"this_property": ["The learned potential PET-OMat, first guess at the structure, which DFT may not use (4 atoms): 12 s on 4 vCPUs (AMD EPYC).", "The learned potential PET-OMat, screening and relaxations of candidate slabs, 3 runs (at most 112 atoms): from 23 s (1 face) to 93 s (14 faces) on 16 vCPUs (AMD EPYC), summing to 2.6 min.", "r²SCAN relaxation in a fixed cell, 2 runs (cell with vacuum): 44 s (16 atoms, 100 k-points, 4 steps) and 2.1 min (28 atoms, 65 k-points, 6 steps) on 4 vCPUs (Intel Xeon).", "r²SCAN single point (28 atoms, 140 k-points, cell with vacuum): 1.8 min on 16 vCPUs (Intel Xeon).", "r²SCAN single point, 3 runs: from 15 s (8 atoms, 1,960 k-points) to 23 s (16 atoms, 196 k-points, cell with vacuum) on 4 vCPUs (Intel Xeon 6975P-C), summing to 56 s.", "r²SCAN relaxation in a fixed cell, 3 runs (24 atoms, 78 k-points, cell with vacuum): from 15 s to 26 s (both of those: 6 steps) on 16 vCPUs (AMD EPYC), summing to 64 s.", "r²SCAN single point, 3 runs (24 atoms, 180 k-points, cell with vacuum): 24 to 99 s each on 16 vCPUs, summing to 2.7 min.", "r²SCAN single point (4 atoms, 4,320 k-points): 31 s on 4 vCPUs (Intel Xeon).", "Together these used 2.5 vCPU-hours.", "These runs were for 5 cuts of its faces together."]}}